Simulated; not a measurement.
{"formula": "Sr2MgPt3Sb4", "space_group": "P-4m2", "property": "Bader charges", "method": {"name": "r²SCAN, with Bader's analysis of the density", "program": "our DFT code", "known_error": "In our tests on over 100 crystals, our DFT code's and VASP's mean charges of an element differed by 0.01 e in the median, and by about 0.3 e at most, in perchlorates, where our DFT code's match a calculation with all the electrons."}, "notes": ["Sites are numbered by element in the order of the structure's list, and are given only where an element's atoms differ by 0.05 e or more.", "A Bader charge is not an oxidation state: in a salt it's usually smaller, and in an alloy it also counts how the atoms share the space.", "Our own script averages the atoms' charges, and gives any maximum of the density on a bond between two like atoms of a non-metal or metalloid to those atoms.", "Electrons between the atoms, as in an electride, count as an atom's unless the density has a maximum there.", "The values leave out spin–orbit coupling."], "structure": {"cell": {"a": 4.637, "c": 11.201}, "sites": [["Sr", "2g", 0, 0.5, 0.2544], ["Mg", "1a", 0, 0, 0], ["Pt", "1b", 0.5, 0.5, 0], ["Pt", "2g", 0, 0.5, 0.6215], ["Sb", "1c", 0.5, 0.5, 0.5], ["Sb", "1d", 0, 0, 0.5], ["Sb", "2g", 0, 0.5, 0.8588]], "relaxed_in": "r²SCAN", "starting_structure": "a calculated one from the Alexandria database"}, "values": {"mean_charges_e": {"Sr": 1.45, "Mg": 1.57, "Pt": -1.2, "Sb": -0.22}, "charges_of_unlike_sites_e": {"Sb1": 0.35, "Sb2": 0.35, "Sb3": -0.79}, "mean_basin_volumes_Å3": {"Sr": 19.7, "Mg": 6.7, "Pt": 27.6, "Sb": 28.0}}, "ground_state": {"method": "r²SCAN", "program": "our DFT code", "energy_above_hull_meV_per_atom": 73, "magnetic_order": "none"}, "run_times": {"this_property": ["Our DFT code, r²SCAN single point with Bader charges (10 atoms, 384 k-points): 41 s on 4 vCPUs (AMD EPYC)."]}}